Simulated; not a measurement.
{"formula": "Mo2S3", "space_group": "P2_1/m", "property": "relaxed structure and ground state", "method": {"name": "r²SCAN", "program": "ABINIT 10.8.3", "in_general": "The crystal is relaxed with density functional theory in ABINIT, a plane-wave PAW code, using r²SCAN, a meta-GGA functional, with spin. DFT starts from a learned potential's guess (PET-MAD or PET-OMat) where that lies near the starting structure, and from the starting structure too where the guess goes far. A few collinear magnetic orders are tried wherever a moment survives, and the relaxation keeps the starting symmetry unless such an order lowers it. All this is at 0 K, for perfectly ordered crystals, without zero-point energy, spin–orbit coupling, a Hubbard U or long-range dispersion forces. ABINIT's PAW files are the JTH set, which was made with PBE.", "caveats": ["The ground state's runs didn't search the filling of the open d or f shell, so a state of lower energy, perhaps with a gap, may have been missed."]}, "values": {"volume_Å3_per_atom": 16.75, "density_g_per_cm3": 5.71, "formation_energy_eV_per_atom": -0.816, "band_gap_eV": 0.0, "magnetic_order": "ferromagnetic", "net_spin_moment_μB_per_formula_unit": 0.15, "largest_atomic_spin_moment_μB": 0.1}, "structure": {"cell": {"a": 6.138, "b": 3.214, "c": 8.701, "beta": 102.56}, "sites": [["Mo", "2e", 0.1071, 0.25, 0.1235], ["Mo", "2e", 0.315, 0.25, 0.5114], ["S", "2e", 0.5043, 0.25, 0.304], ["S", "2e", 0.7261, 0.25, 0.014], ["S", "2e", 0.9705, 0.25, 0.658]], "relaxed_in": "r²SCAN", "starting_structure": "a measured one from the Crystallography Open Database", "before_relaxation": {"space_group": "P2_1/m", "cell": {"a": 6.092, "b": 3.208, "c": 8.634, "beta": 102.43}, "sites": [["Mo", "2e", 0.108, 0.25, 0.132], ["Mo", "2e", 0.31, 0.25, 0.509], ["S", "2e", 0.505, 0.25, 0.303], ["S", "2e", 0.729, 0.25, 0.016], ["S", "2e", 0.963, 0.25, 0.661]]}}, "measured": ["Measured at an unlisted temperature: a = 6.092 Å, b = 3.208 Å, c = 8.634 Å and β = 102.43° (Journal of Solid State Chemistry 2, 188, 1970; COD 1527605). The relaxed volume is 1.7% larger. In the measured cell, the relaxed fractional coordinates put every atom within 0.08 Å of its measured place. One Mo atom's 2 nearest Mo in the measured crystal lie at a mean of 2.87 Å, and in the relaxed one the same atoms lie at a mean of 2.78 Å. Either the calculation or the measurement may be at fault, since published coordinates are often much less sure than the cell."], "notes_on_the_results": {"notes": ["Relaxed Mo₂S₃: space group P2_1/m, 10 atoms in the primitive cell, 16.75 Å³ per atom, 5.71 g/cm³", "Neighbours: Mo1 has 6 S at 2.33 to 2.61 Å and 4 Mo (2 at 2.77 and 2 at 3.21 Å) [MoS₆ octahedron, uneven bonds, angles 76 to 107°]. Mo2 has 6 S at 2.35 to 2.70 Å and 4 Mo (2 at 2.82 and 2 at 3.21 Å) [MoS₆ octahedron, uneven bonds, angles 76 to 106°]. S1 has 4 Mo (1 at 2.35, 2 at 2.37 and 1 at 2.60 Å). S2 has 3 Mo (1 at 2.33 and 2 at 2.37 Å). S3 has 5 Mo (2 at 2.59, 2 at 2.61 and 1 at 2.70 Å).", "Formation energy: −0.816 eV per atom, from bcc Mo (space group Im-3m) and orthorhombic S₈ (space group Fddd).", "Magnetism: undecided, since no order with opposed spins was tried. The results here are for parallel spins, which make it ferromagnetic, with a net moment of 0.15 μB per formula unit (μ₀M = 0.020 T). The moments within atomic spheres, whose radii are about 0.4 of each atom's shortest bond and so grow with it, are Mo1 0.10 μB. DFT often gives a metal weak moments that the real one lacks, so these may not be real.", "This is the lowest state found from two collinear starts. On the structure relaxed from parallel spins, rougher runs with fewer k-points give the states these energies in meV per magnetic atom: parallel, 0; no moments, +3.5. With each relaxed and with the full k-points, the best other state lies 3.5 meV per magnetic atom higher. The atoms that count as magnetic here are half of the Mo.", "Band gap (r²SCAN): none, so it is a metal. The density of states at the Fermi level, averaged over about 0.1 eV, is 0.33 per eV per atom. Its spin polarisation is 29%, in favour of the majority spin."]}, "run_times": {"this_calculation": ["ABINIT, r²SCAN single point, 5 runs (10 atoms): from 2.4 min (140 k-points, light settings) to 10 min (294 k-points, spin-polarised) on 16 vCPUs (AMD EPYC), summing to 24 min.", "The learned potential PET-OMat, finite-difference Hessian to precondition DFT's relaxation, 3 runs (10 atoms): 11 to 12 s each on 4 vCPUs, summing to 34 s.", "ABINIT, r²SCAN relaxation, 3 runs (10 atoms): from 8.8 min (294 k-points, 3 steps) to 21 min (294 k-points, spin-polarised, 2 steps) on 16 vCPUs (AMD EPYC), summing to 47 min.", "ABINIT, r²SCAN single point with band energies (10 atoms, 294 k-points, bands at 216 k-points, spin-polarised): 13 min on 16 vCPUs (AMD EPYC).", "Together these used 22 vCPU-hours."]}}